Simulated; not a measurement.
{"series": "Scattering at Mo(111), with roughness on the atoms' scale", "what_changes": "the roughness", "about": "These values are gathered from the members' own records, and the series may have further members that aren't given here. A pair of members is compared in the methods that have both. The methods disagree on it if two put it in opposite orders, each by more than any stated margin, and it's otherwise too close to tell if one is within that margin. Signs are counted likewise. A percentage is null where the mean size is within the margin. Agreement between methods doesn't show that they're right.", "quantities": [{"quantity": "drift_lost", "methods_and_checks": ["Plane-wave PAW DFT in the DFT code gave the probabilities with which the face reflects each Bloch state at the Fermi level of a half-infinite crystal into each other one. Boltzmann's equation then gave what that costs a current along the face, with the crystal's own band velocities and one mean free path for all states. Nothing is fitted. Structures were relaxed in r²SCAN (with rVV10 under a sheet), in cells about 1 nm wide, but for steps and ordered layers. A learned potential first relaxed any defects and roughness, and annealed or melted any cover that was laid at random, which may have ordered. All methods share those structures. Faces and their endings were chosen by their geometry, and not by their energies. drift_lost is 0 for a face that keeps every electron's velocity along it, and 1 for a diffuse one, and it passes 1 where electrons are turned back. One minus it is the specularity that gives a thick film the same resistivity under Fuchs' boundary condition on this crystal's own Fermi surface. That isn't the one that the free-electron formula would fit, nor the share that keeps its wavevector. The added resistivity times the thickness is for one such face on a film that is much thicker than the mean free path, and doesn't depend on that path. Both are means over the current's directions in the face, unless one is named. A point defect's cross-section is the rise in drift_lost over the flat bare face's, times the area for each defect. The atoms are frozen. Left out are roughness on scales beyond the cell, any conduction by surface states or by a covering layer itself, collisions while an electron lingers at the face, and a thin film's own quantised bands. This method missed its lab check. The main method differed from 14 measured rises in resistivity of thin single-crystal films, of 6 elemental metals, by a factor of 1.8 on average (all too low), with a guessed roughness or cover and the other face diffuse. In the one magnet it was over fourfold too low. It differed from 12 measured effects of covering or roughening a face by a factor of 2.0 on average, and on differences between one metal's covers did hardly better than predicting none. Nearly all of those measurements are from one laboratory. No compound has a firm check. Earlier calculations of scattering at faces missed too. For adsorbates in eight small cells, a cutoff of 570 eV, a thicker slab and a denser self-consistent mesh each moved drift_lost by at most 1.5%, four times the summed k-points by at most 3% (but one bare face's by 7%), and a deeper and finer relaxation by at most 6%. Cells 1.5 times as wide moved it by at most 3% for four rough faces and by +13% for an oxidised one, and raised four lone adsorbates' cross-sections by 0 to 23%. A smearing of 0.2 eV can itself change a face's reflections. Quantum wave packets, in tight-binding models fitted to DFT, were run on wide unrelaxed films 4 to 10 nm thick, with a lifetime of 15 fs. Their rise over the bulk's resistivity was the following multiple of this model's for the same finite film: 1.07 to 1.4 for rough Cu(111) and Cu(100), 1.4 to 1.6 for rough Rh(111), 1.6 to 2.4 for rough Mo(100), 0.8 to 0.9 for flat Cu(111), 1.2 to 1.3 for flat Rh(111), and 1.6 to 1.9 for flat Mo(100). On flat Cu(100) they gave a rise of 2 to 4%, where this model gives under 0.5%."], "members": [{"member": "flat and bare", "r²SCAN": 0.957, "PBEsol": 0.956, "LAK": 0.948}, {"member": "half of a further layer, on random sites", "note": "A whole layer of the conductor is 1.82 Å thick.", "r²SCAN": 0.859, "PBEsol": 0.854, "LAK": 0.856}, {"member": "half of a further layer, as a strip between two straight steps", "note": "A whole layer of the conductor is 1.82 Å thick. Its steps are about 11.6 Å apart.", "r²SCAN": 0.841, "PBEsol": 0.855, "LAK": 0.829}], "agreement": {"margin": 0.02, "all methods": {"on_each_member's_sign": {"agree": 3, "disagree": 0}, "on_each_pair's_order": {"agree": 2, "disagree": 0, "too_close_to_tell": 1}}, "PBEsol against r²SCAN": {"on_each_member's_sign": {"agree": 3, "disagree": 0}, "on_each_pair's_order": {"agree": 2, "disagree": 0, "too_close_to_tell": 1}, "mean_difference": 0.00267, "mean_absolute_difference_as_percent_of_the_mean_size": 0.8, "mean_absolute_difference_in_changes_between_members_as_percent_of_their_mean_size": 16.4}, "LAK against r²SCAN": {"on_each_member's_sign": {"agree": 3, "disagree": 0}, "on_each_pair's_order": {"agree": 2, "disagree": 0, "too_close_to_tell": 1}, "mean_difference": -0.008, "mean_absolute_difference_as_percent_of_the_mean_size": 0.9, "mean_absolute_difference_in_changes_between_members_as_percent_of_their_mean_size": 7.8}}}]}